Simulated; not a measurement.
{"material": "TiN on GaN(0001)", "family": "contacts to nitride semiconductors", "design": {"semiconductor": "GaN", "face": "(0001)", "contact": "TiN"}, "name": "TiN on GaN(0001)", "semiconductor": "GaN", "semiconductor_face": "(0001)", "contact": "TiN", "contact_structure": "rock salt", "contact_space_group": "Fm-3m", "spin": "none, so any magnetic order is left out", "terminating_element": null, "segregated_element": null, "method": "Periodic cells of alternating semiconductor and contact, each with two interfaces and its own orientation of the contact, which takes the strain. The learned potential PET-MAD chose each cell's endings and arrangement. Our DFT code then relaxed all but the semiconductor's middle in r²SCAN (PAW, 480 eV). A barrier joins r²SCAN's Fermi level to the bulk's HSE06 band edges through the electrostatic potential in that middle, with spin–orbit coupling in the valence edge. It is the named face's, and the interface energy is the mean of that face's and the opposite one's. The interface energy is against the bulk semiconductor and the strained contact, whose strain energy is the learned potential's, at the chemical potentials given, and against the pure element for any added atoms. A relaxation has settled once its forces are under 0.12 eV/Å and the next step promises under 0.03 eV, or once they are under 0.35 eV/Å and two steps have gained under 0.03 eV.", "check_against_measurements": {"summary": "This method failed its comparison with measurements on such contacts. Against published electron barriers of 13 contacts on GaN and AlN, it was 1.16 eV off (root mean square), though studies of n-type and p-type layers differ by more than that among themselves. Within one study, the difference between two contacts was 1.00 eV off, which is worse than the 0.42 eV of predicting none. AlGaN₂, BN, most compounds and interface energies are unchecked. That comparison came before the search was made to favour stoichiometric faces, and a rerun of most of its cases was still worse than predicting none. The calculated gaps of GaN and AlN are 3.15 and 5.61 eV, against a measured 3.43 (Liu et al., MRS Proceedings) and 6.02 (Physical Review B 82, 075208, 2010). So these values are this method's, and aren't known to be a real contact's.", "properties": {}}, "notes": ["with one cell, the barrier is that of the arrangement found, and another search could give a different one", "on this polar face the barrier is rough, as the potential's slope in the semiconductor's middle is followed in a straight line to the face", "every interface is clean and at 0 K; the search lets the outer 3 to 4 Å of each crystal mix, which for a reactive metal can take up most or all of the contact, as that may be only 11 Å thick", "the search is short and can miss the lowest arrangement, and the barriers have no image lowering or band bending", "the k-mesh is shifted to leave out the zone's centre, so states at a band's very edge aren't sampled; a negative barrier means that the Fermi level lies in the band, and its size is rough", "VASP supplied the band edges' small steps from the k-mesh to the true extrema, and the spin–orbit shift", "the search could add or remove outer atoms, so the element that meets the contact needn't be the one that usually ends this face"], "electron_barrier_eV": 1.09, "hole_barrier_eV": 2.06, "hse06_band_gap_eV": 3.15, "interface_energy_J_per_m2": 1.15, "values_are": "means over the cells", "cells_without_a_result": 0, "barrier_standard_error_eV": 0.27, "barrier_standard_error_is": "from the 0.27 eV by which such a contact's cells usually scatter", "chemical_potentials_against_the_elements_eV": {"Ga": -0.65, "N": -0.65, "Ti": -3.25}, "cells": [{"contact_face": "(111)", "contact_strains_percent": [6.5, 6.5], "area_angstrom2": 26.4, "formula": "Ga27N45Ti17", "electron_barrier_eV": 1.09, "hole_barrier_eV": 2.06, "interface_energy_J_per_m2": 1.15, "rough_electron_barrier_at_the_opposite_face_eV": 0.09, "k_mesh": [6, 6, 1], "largest_force_eV_per_angstrom": 0.097, "relaxation_settled": true, "thickest_mixed_layer_angstrom": 0.0, "contact_atoms": 35, "contact_atoms_over_3.6_angstrom_from_the_semiconductors": 24, "structure_from_the_learned_potential": {"lattice_angstrom": [[0.0, 5.523, 0.0], [-4.783, -2.761, 0.0], [-1.6, -0.931, 37.5]], "species": ["Ti", "Ti", "Ti", "N", "N", "N", "Ti", "Ti", "N", "N", "N", "Ga", "Ga", "Ga", "N", "N", "N", "Ga", "Ga", "Ga", "N", "N", "N", "Ga", "Ga", "Ga", "N", "N", "N", "Ga", "Ga", "Ga", "N", "N", "N", "Ga", "Ga", "Ga", "N", "N", "N", "Ga", "Ga", "Ga", "N", "N", "N", "Ga", "Ga", "Ga", "N", "N", "N", "Ga", "Ga", "Ga", "N", "N", "N", "Ga", "Ga", "Ga", "N", "N", "N", "Ti", "Ti", "Ti", "N", "N", "N", "Ti", "Ti", "Ti", "N", "N", "N", "Ti", "Ti", "Ti", "N", "N", "N", "Ti", "Ti", "Ti", "N", "N", "N"], "cartesian_positions_angstrom": [[-1.538, 2.795, -14.471], [-3.247, 0.029, -14.471], [-0.006, 5.452, -14.469], [-1.69, -0.868, -13.3], [0.001, 1.724, -13.297], [-3.09, 1.894, -13.297], [-3.186, -1.845, -12.273], [-1.595, 0.918, -12.271], [-1.674, 2.712, -10.759], [-3.1, -0.048, -10.76], [-4.778, -2.666, -10.759], [-1.524, 4.562, -10.027], [0.005, 1.917, -10.03], [-3.25, 1.802, -10.026], [-1.576, 4.594, -8.107], [-3.2, 1.833, -8.106], [0.004, 1.86, -8.109], [-1.598, 2.758, -7.45], [0.003, 0.01, -7.45], [-3.178, -0.003, -7.45], [-3.185, -0.001, -5.517], [0.001, 0.002, -5.517], [-1.594, 2.76, -5.517], [0.002, 1.842, -4.859], [-1.592, -0.92, -4.859], [-3.187, 1.841, -4.86], [0.0, 1.841, -2.917], [-1.594, -0.92, -2.917], [-3.188, 1.841, -2.917], [-3.188, 0.0, -2.277], [0.0, 0.0, -2.277], [-1.594, 2.761, -2.277], [-3.188, 0.0, -0.32], [0.0, 0.0, -0.32], [-1.594, 2.761, -0.32], [0.0, 1.841, 0.32], [-1.594, -0.92, 0.32], [-3.188, 1.841, 0.32], [0.0, 1.841, 2.277], [-1.594, -0.92, 2.277], [-3.188, 1.841, 2.277], [-3.188, 0.0, 2.917], [0.0, 0.0, 2.917], [-1.594, 2.761, 2.917], [-3.19, -0.001, 4.872], [-0.002, -0.0, 4.872], [-1.596, 2.76, 4.872], [-0.001, 1.841, 5.506], [-1.595, -0.921, 5.506], [-3.19, 1.841, 5.506], [-3.191, 1.84, 7.464], [-0.002, 1.84, 7.464], [-1.597, -0.921, 7.464], [-3.191, -0.0, 8.094], [-1.597, 2.761, 8.094], [-0.002, -0.0, 8.094], [-3.192, -0.001, 10.054], [-1.598, 2.76, 10.055], [-4.786, 2.76, 10.055], [-0.003, 1.84, 10.674], [-1.598, -0.921, 10.674], [-3.192, 1.84, 10.674], [-0.004, 1.837, 12.633], [-1.598, 4.598, 12.633], [-3.193, 1.837, 12.633], [-3.187, 3.68, 13.552], [-4.781, 0.92, 13.553], [-1.592, 0.919, 13.554], [-0.008, -0.005, 14.842], [-1.602, 2.756, 14.842], [-3.196, -0.005, 14.842], [-0.01, 1.835, 16.025], [-1.604, 4.595, 16.025], [-3.198, 1.834, 16.025], [-3.196, 3.674, 17.176], [-0.008, 3.674, 17.176], [-1.602, 0.913, 17.176], [-1.604, 2.752, 18.345], [-3.198, -0.009, 18.342], [-0.01, 5.514, 18.342], [-0.003, 1.83, 19.517], [-1.601, 4.596, 19.517], [-3.198, 1.829, 19.517], [-3.197, 3.67, 20.706], [-0.008, 3.672, 20.708], [-1.604, 0.909, 20.709], [-1.601, 2.749, 21.843], [-3.195, -0.012, 21.848], [-0.006, 5.512, 21.849]]}, "structure_relaxed_in_r2scan": {"lattice_angstrom": [[0.0, 5.523, 0.0], [-4.783, -2.761, 0.0], [-1.604, -0.927, 37.481]], "species": ["Ti", "Ti", "Ti", "N", "N", "N", "Ti", "Ti", "N", "N", "N", "Ga", "Ga", "Ga", "N", "N", "N", "Ga", "Ga", "Ga", "N", "N", "N", "Ga", "Ga", "Ga", "N", "N", "N", "Ga", "Ga", "Ga", "N", "N", "N", "Ga", "Ga", "Ga", "N", "N", "N", "Ga", "Ga", "Ga", "N", "N", "N", "Ga", "Ga", "Ga", "N", "N", "N", "Ga", "Ga", "Ga", "N", "N", "N", "Ga", "Ga", "Ga", "N", "N", "N", "Ti", "Ti", "Ti", "N", "N", "N", "Ti", "Ti", "Ti", "N", "N", "N", "Ti", "Ti", "Ti", "N", "N", "N", "Ti", "Ti", "Ti", "N", "N", "N"], "cartesian_positions_angstrom": [[-1.496, 2.816, -14.416], [-3.291, 0.058, -14.409], [0.001, 5.41, -14.416], [-1.675, -0.873, -13.296], [-0.003, 1.75, -13.296], [-3.111, 1.889, -13.295], [-3.191, -1.842, -12.3], [-1.595, 0.924, -12.3], [-1.674, 2.714, -10.748], [-3.109, -0.046, -10.747], [-4.782, -2.668, -10.748], [-1.532, 4.566, -10.044], [0.0, 1.913, -10.042], [-3.251, 1.805, -10.043], [-1.58, 4.594, -8.099], [-3.202, 1.833, -8.098], [0.0, 1.857, -8.098], [-1.6, 2.758, -7.454], [-0.0, 0.007, -7.454], [-3.182, -0.004, -7.454], [-3.186, -0.002, -5.51], [0.0, 0.003, -5.51], [-1.597, 2.76, -5.51], [0.0, 1.842, -4.863], [-1.593, -0.921, -4.863], [-3.189, 1.84, -4.863], [0.0, 1.841, -2.917], [-1.594, -0.92, -2.917], [-3.188, 1.841, -2.917], [-3.188, 0.0, -2.277], [0.0, 0.0, -2.277], [-1.594, 2.761, -2.277], [-3.188, 0.0, -0.32], [0.0, 0.0, -0.32], [-1.594, 2.761, -0.32], [0.0, 1.841, 0.32], [-1.594, -0.92, 0.32], [-3.188, 1.841, 0.32], [0.0, 1.841, 2.277], [-1.594, -0.92, 2.277], [-3.188, 1.841, 2.277], [-3.188, 0.0, 2.917], [0.0, 0.0, 2.917], [-1.594, 2.761, 2.917], [-3.189, -0.001, 4.867], [-0.001, -0.001, 4.867], [-1.595, 2.76, 4.867], [-0.001, 1.84, 5.508], [-1.595, -0.921, 5.508], [-3.19, 1.84, 5.508], [-3.19, 1.839, 7.458], [-0.002, 1.839, 7.458], [-1.596, -0.922, 7.458], [-3.19, -0.002, 8.098], [-1.596, 2.759, 8.098], [-0.002, -0.002, 8.098], [-3.191, -0.003, 10.049], [-1.597, 2.758, 10.048], [-4.785, 2.758, 10.049], [-0.003, 1.838, 10.687], [-1.597, -0.923, 10.688], [-3.191, 1.838, 10.688], [-0.0, 1.836, 12.629], [-1.596, 4.597, 12.63], [-3.188, 1.838, 12.63], [-3.164, 3.678, 13.553], [-4.746, 0.916, 13.562], [-1.563, 0.906, 13.562], [-0.01, -0.004, 14.812], [-1.605, 2.757, 14.822], [-3.198, -0.004, 14.812], [-0.015, 1.836, 16.022], [-1.609, 4.593, 16.021], [-3.2, 1.838, 16.021], [-3.196, 3.675, 17.172], [-0.014, 3.676, 17.17], [-1.606, 0.919, 17.17], [-1.609, 2.759, 18.306], [-3.202, -0.004, 18.307], [-0.012, 5.521, 18.306], [-0.004, 1.831, 19.524], [-1.605, 4.607, 19.525], [-3.208, 1.83, 19.525], [-3.2, 3.676, 20.714], [-0.009, 3.669, 20.71], [-1.598, 0.916, 20.709], [-1.603, 2.755, 21.816], [-3.2, -0.005, 21.837], [-0.011, 5.518, 21.837]]}}], "notes_on_the_results": {"known_limit": "This design's search didn't favour stoichiometric faces.", "notes": ["the chemical potentials given are in the middle of the range that the two crystals allow; the search could add or remove atoms at those, as if from a reservoir, and the interface energy includes what that gained; had the two crystals been their only source, with pure elements left over, the same cells would give about 1.3 J/m², or less if those elements reacted in turn"]}, "run_times": ["structure search with the learned potential PET-MAD, 3 runs (89 to 212 atoms): 691 to 1,232 s each on 16 vCPUs (AMD EPYC).", "r²SCAN relaxation in our DFT code (89 atoms): 219 s on 16 vCPUs (AMD EPYC).", "r²SCAN single point in our DFT code (89 atoms): 233 s on 16 vCPUs (AMD EPYC)."]}